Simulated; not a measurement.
{"formula": "C5H11ClN4O", "space_group": "P2_1", "property": "electric field gradients and quadrupole couplings", "method": {"name": "r²SCAN+rVV10", "program": "dft", "known_error": "In our tests on 74 crystals, 83 quadrupole couplings of various elements lay typically 10% from the measured ones, and within 25% four times in five, though small ones can be far off."}, "notes": ["The gradients are for atoms at rest. Vzz is the tensor's principal value of largest size. A coupling is the size of eQVzz/h, for the isotope's tabulated quadrupole moment Q (Stone, IAEA, INDC(NDS)-0833, 2021). A site's number counts its element's sites in the structure's order.", "Our tests had no ²H, and no ¹⁴N in a molecule. Where water or a CH₃, NH₃ or NH₄ group turns, a measured coupling is an average, and can be far smaller.", "The remaining notes are on the crystal's structure and ground state.", "In a crystal of molecules, the gap in r²SCAN+rVV10 was typically 35 to 45% narrower than by G₀W₀ in our tests."], "caution": "Some of these results are doubtful; see the notes after them.", "values": {"sites": {"C1": {"Vzz_1e21_V_per_m2": 3.14, "asymmetry": 0.46}, "C2": {"Vzz_1e21_V_per_m2": 4.14, "asymmetry": 0.24}, "C3": {"Vzz_1e21_V_per_m2": 3.95, "asymmetry": 0.2}, "C4": {"Vzz_1e21_V_per_m2": 1.15, "asymmetry": 0.72}, "C5": {"Vzz_1e21_V_per_m2": 3.61, "asymmetry": 0.3}, "H1": {"Vzz_1e21_V_per_m2": 2.63, "asymmetry": 0.07, "isotope": "2H", "quadrupole_coupling_size_MHz": 0.182, "highest_NQR_line_MHz": 0.139}, "H2": {"Vzz_1e21_V_per_m2": 2.72, "asymmetry": 0.04, "isotope": "2H", "quadrupole_coupling_size_MHz": 0.188, "highest_NQR_line_MHz": 0.143}, "H3": {"Vzz_1e21_V_per_m2": 2.78, "asymmetry": 0.07, "isotope": "2H", "quadrupole_coupling_size_MHz": 0.192, "highest_NQR_line_MHz": 0.147}, "H4": {"Vzz_1e21_V_per_m2": 2.47, "asymmetry": 0.04, "isotope": "2H", "quadrupole_coupling_size_MHz": 0.171, "highest_NQR_line_MHz": 0.13}, "H5": {"Vzz_1e21_V_per_m2": 2.69, "asymmetry": 0.07, "isotope": "2H", "quadrupole_coupling_size_MHz": 0.186, "highest_NQR_line_MHz": 0.143}, "H6": {"Vzz_1e21_V_per_m2": 2.57, "asymmetry": 0.02, "isotope": "2H", "quadrupole_coupling_size_MHz": 0.177, "highest_NQR_line_MHz": 0.134}, "H7": {"Vzz_1e21_V_per_m2": 2.69, "asymmetry": 0.05, "isotope": "2H", "quadrupole_coupling_size_MHz": 0.186, "highest_NQR_line_MHz": 0.142}, "H8": {"Vzz_1e21_V_per_m2": 2.63, "asymmetry": 0.06, "isotope": "2H", "quadrupole_coupling_size_MHz": 0.182, "highest_NQR_line_MHz": 0.139}, "H9": {"Vzz_1e21_V_per_m2": 2.68, "asymmetry": 0.02, "isotope": "2H", "quadrupole_coupling_size_MHz": 0.185, "highest_NQR_line_MHz": 0.14}, "H10": {"Vzz_1e21_V_per_m2": 2.66, "asymmetry": 0.06, "isotope": "2H", "quadrupole_coupling_size_MHz": 0.184, "highest_NQR_line_MHz": 0.14}, "H11": {"Vzz_1e21_V_per_m2": 3.53, "asymmetry": 0.17, "isotope": "2H", "quadrupole_coupling_size_MHz": 0.244, "highest_NQR_line_MHz": 0.194}, "O": {"Vzz_1e21_V_per_m2": -16.7, "asymmetry": 0.95, "isotope": "17O", "quadrupole_coupling_size_MHz": 10.3, "highest_NQR_line_MHz": 2.75}, "N1": {"Vzz_1e21_V_per_m2": 2.37, "asymmetry": 0.89, "isotope": "14N", "quadrupole_coupling_size_MHz": 1.17, "highest_NQR_line_MHz": 1.14}, "N2": {"Vzz_1e21_V_per_m2": 9.81, "asymmetry": 0.44, "isotope": "14N", "quadrupole_coupling_size_MHz": 4.85, "highest_NQR_line_MHz": 4.17}, "N3": {"Vzz_1e21_V_per_m2": 1.57, "asymmetry": 0.74, "isotope": "14N", "quadrupole_coupling_size_MHz": 0.775, "highest_NQR_line_MHz": 0.725}, "N4": {"Vzz_1e21_V_per_m2": 5.0, "asymmetry": 0.5, "isotope": "14N", "quadrupole_coupling_size_MHz": 2.47, "highest_NQR_line_MHz": 2.16}, "Cl": {"Vzz_1e21_V_per_m2": -3.1, "asymmetry": 0.51, "Vzz_axis": "at 69° to the line to its nearest atom, an H", "isotope": "35Cl", "quadrupole_coupling_size_MHz": 6.13, "highest_NQR_line_MHz": 3.2}}}, "structure": {"cell": {"a": 5.097, "b": 10.396, "c": 7.301, "beta": 94.87}, "sites": [["C", "2a", 0.0583, 0, 0.4636], ["C", "2a", 0.053, 0.6351, 0.5569], ["C", "2a", 0.0702, 0.5315, 0.8598], ["C", "2a", 0.0742, 0.4321, 0.7059], ["C", "2a", 0.1735, 0.0202, 0.0368], ["H", "2a", -0.005, 0.4566, 0.4083], ["H", "2a", 0.0294, 0.8446, 0.261], ["H", "2a", 0.0759, 0.2073, 0.5106], ["H", "2a", 0.0865, 0.2166, 0.2087], ["H", "2a", 0.1774, 0.9244, 0.9755], ["H", "2a", 0.2431, 0.7126, 0.7958], ["H", "2a", 0.243, 0.5262, 0.9578], ["H", "2a", 0.2505, 0.6413, 0.5111], ["H", "2a", 0.2775, 0.4089, 0.6819], ["H", "2a", 0.3497, 0.0311, 0.1316], ["H", "2a", 0.416, 0.9467, 0.5525], ["O", "2a", 0.3362, 0.0049, 0.4582], ["N", "2a", 0.0729, 0.66, 0.7609], ["N", "2a", 0.1622, 0.1183, 0.8903], ["N", "2a", 0.3728, 0.1585, 0.8453], ["N", "2a", 0.4478, 0.7053, 0.2084], ["Cl", "2a", 0.4214, 0.3359, 0.2217]], "relaxed_in": "r²SCAN+rVV10", "starting_structure": "a measured one from the Crystallography Open Database"}, "ground_state": {"method": "r²SCAN+rVV10", "program": "dft", "energy_above_hull_meV_per_atom": 266, "magnetic_order": "none"}, "notes_on_the_results": {"notes": ["By Löwdin's projections, Cl's p orbital along the axis of Vzz holds 1.94 electrons, and the two across it 1.87 each on average. These counts move charge from anions to cations, so they compare only between sites with like neighbours, and to about 0.03 electron. In our tests an imbalance of under 0.2 electron followed the gradient poorly.", "Where the asymmetry is near 1, Vzz's sign and axis say little."]}, "run_times": {"this_property": ["r²SCAN+rVV10 single point with electric field gradients (44 atoms, 108 k-points): 16 s on 16 vCPUs (AMD EPYC).", "r²SCAN+rVV10 single point (44 atoms, 108 k-points): 26 s on 16 vCPUs (AMD EPYC).", "Together these used 11 vCPU-minutes."]}}